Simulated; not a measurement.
{"formula": "NaBaP3O9", "space_group": "P2_12_12_1", "property": "relaxed structure and ground state", "method": {"name": "BLYP", "program": "dft", "in_general": "The crystal is relaxed with density functional theory in a plane-wave PAW code, using BLYP, a GGA functional, with spin. DFT starts from a learned potential's guess (PET-MAD or PET-OMat) where that lies near the starting structure, and from the starting structure too where the guess goes far. A few collinear magnetic orders are tried wherever a moment survives, and the relaxation keeps the starting symmetry unless such an order lowers it. All this is at 0 K, for perfectly ordered crystals, without zero-point energy, spin–orbit coupling, a Hubbard U or long-range dispersion forces."}, "values": {"volume_Å3_per_atom": 15.32, "density_g_per_cm3": 3.07, "formation_energy_eV_per_atom": -2.436, "band_gap_eV": 5.22, "least_direct_gap_eV": 5.22, "magnetic_order": "none"}, "structure": {"cell": {"a": 5.981, "b": 11.391, "c": 12.593}, "sites": [["Na", "4a", 0.1006, 0.023, 0.3631], ["Ba", "4a", 0.0997, 0.3947, 0.4187], ["P", "4a", 0.087, 0.2952, 0.6858], ["P", "4a", 0.108, 0.6492, 0.6455], ["P", "4a", 0.1114, 0.9093, 0.629], ["O", "4a", 0.0024, 0.0624, 0.9267], ["O", "4a", 0.0083, 0.9882, 0.5466], ["O", "4a", 0.0767, 0.1781, 0.7593], ["O", "4a", 0.0769, 0.3974, 0.7759], ["O", "4a", 0.1196, 0.7758, 0.5839], ["O", "4a", 0.1174, 0.8006, 0.8855], ["O", "4a", 0.1691, 0.0551, 0.1774], ["O", "4a", 0.1718, 0.379, 0.1972], ["O", "4a", 0.1902, 0.6992, 0.1304]], "relaxed_in": "BLYP", "starting_structure": "a measured one from the Crystallography Open Database", "before_relaxation": {"space_group": "P2_12_12_1", "cell": {"a": 5.785, "b": 11.055, "c": 12.278}, "sites": [["Na", "4a", 0.1016, 0.0236, 0.3643], ["Ba", "4a", 0.0985, 0.392, 0.4193], ["P", "4a", 0.0905, 0.2992, 0.6863], ["P", "4a", 0.1043, 0.6526, 0.6424], ["P", "4a", 0.1152, 0.9134, 0.629], ["O", "4a", 0.0069, 0.0623, 0.9303], ["O", "4a", 0.0216, 0.9992, 0.5478], ["O", "4a", 0.0799, 0.1804, 0.7622], ["O", "4a", 0.085, 0.4043, 0.7769], ["O", "4a", 0.1114, 0.7794, 0.5791], ["O", "4a", 0.1168, 0.8027, 0.8846], ["O", "4a", 0.1548, 0.0595, 0.1807], ["O", "4a", 0.1622, 0.3703, 0.1937], ["O", "4a", 0.18, 0.6929, 0.1306]]}}, "measured": ["Measured at an unlisted temperature: a = 5.785 Å, b = 11.055 Å and c = 12.278 Å (Martin and Mitschler, Acta Crystallographica B 28, 2348, 1972; COD 2107409). The relaxed volume is 9.3% larger. In the measured cell, the relaxed fractional coordinates put every atom within 0.15 Å of its measured place."], "notes_on_the_results": {"notes": ["Relaxed NaBaP₃O₉: space group P2_12_12_1, 56 atoms in the primitive cell, 15.32 Å³ per atom, 3.07 g/cm³", "Neighbours: Na has 6 O at 2.40 to 2.69 Å. Ba has 8 O at 2.72 to 3.14 Å [1 more O at 3.55 Å]. P1, P2 and P3 have 4 O at 1.50 to 1.66 Å. O1, O2, O7 and O8 have 1 P at 1.50 to 1.51 Å, 1 Na at 2.40 to 2.69 Å and 1 Ba at 2.72 to 2.83 Å. O3, O4 and O5 have 2 P at 1.62 to 1.66 Å (126 to 131° apart). O6 and O9 have 1 P at 1.51 to 1.52 Å, 1 Na at 2.64 to 2.66 Å and 2 Ba at 2.83 to 3.14 Å.", "Formation energy: −2.436 eV per atom, from bcc Na (space group Im-3m), bcc Ba (space group Im-3m), black P (space group Cmce; measured enthalpies usually start from red P or else from white P, which lies higher) and O₂ molecules.", "Magnetism: no moments survive from a start with parallel spins.", "Band gap (BLYP): 5.22 eV, direct, at Γ."]}, "run_times": {"this_calculation": ["The learned potential PET-MAD, first guess at the structure, which DFT may not use (56 atoms): 19 s on 4 vCPUs (AMD EPYC).", "BLYP single point (56 atoms, 12 k-points, spin-polarised): 1.8 min on 4 vCPUs (AMD EPYC).", "BLYP single point (56 atoms, 60 k-points): 29 s on 16 vCPUs (AMD EPYC).", "BLYP relaxation (56 atoms, 12 k-points, 9 steps): 37 s on 16 vCPUs (AMD EPYC).", "BLYP single point with band energies, 2 runs (56 atoms, 12 k-points): 31 s (bands at 15 k-points) and 4.6 min (bands at 51 k-points) on 16 vCPUs (AMD EPYC).", "Together these used 1.8 vCPU-hours."]}}